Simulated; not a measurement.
{"formula": "La2S3", "space_group": "Pnma", "property": "relaxed structure and ground state", "method": {"name": "RPBE", "program": "dft", "in_general": "The crystal is relaxed with density functional theory in a plane-wave PAW code, using RPBE, a GGA functional, with spin. DFT starts from a learned potential's guess (PET-MAD or PET-OMat) where that lies near the starting structure, and from the starting structure too where the guess goes far. A few collinear magnetic orders are tried wherever a moment survives, and the relaxation keeps the starting symmetry unless such an order lowers it. All this is at 0 K, for perfectly ordered crystals, without zero-point energy, spin–orbit coupling, a Hubbard U or long-range dispersion forces."}, "structure": {"cell": {"a": 7.723, "b": 4.192, "c": 16.061}, "sites": [["La", "4c", 0.1471, 0.25, 0.2053], ["La", "4c", 0.2639, 0.25, 0.9562], ["S", "4c", 0.0145, 0.25, 0.3914], ["S", "4c", 0.1466, 0.25, 0.7806], ["S", "4c", 0.3719, 0.25, 0.5678]], "relaxed_in": "RPBE", "starting_structure": "a measured one from the Crystallography Open Database", "before_relaxation": {"space_group": "Pnma", "cell": {"a": 7.66, "b": 4.22, "c": 15.95}, "sites": [["La", "4c", 0.146, 0.25, 0.204], ["La", "4c", 0.265, 0.25, 0.955], ["S", "4c", 0.009, 0.25, 0.391], ["S", "4c", 0.144, 0.25, 0.779], ["S", "4c", 0.371, 0.25, 0.566]]}}, "values": {"volume_Å3_per_atom": 26.0, "density_g_per_cm3": 4.78, "formation_energy_eV_per_atom": -2.129, "band_gap_eV": 1.19, "least_direct_gap_eV": 1.19, "magnetic_order": "none"}, "measured": ["Measured at an unlisted temperature: a = 7.660 Å, b = 4.220 Å and c = 15.950 Å (Materials Research Bulletin 4, 227, 1969; COD 1527122). The relaxed volume is 0.8% larger. In the measured cell, the relaxed fractional coordinates put every atom within 0.05 Å of its measured place."], "notes_on_the_results": {"notes": ["Relaxed La₂S₃: space group Pnma, 20 atoms in the primitive cell, 26.00 Å³ per atom, 4.78 g/cm³", "Neighbours: La1 has 8 S at 2.90 to 3.24 Å. La2 has 7 S at 2.90 to 3.12 Å. S1 has 5 La at 2.90 to 3.24 Å. S2 has 5 La (2 at 2.90, 1 at 2.96 and 2 at 3.10 Å). S3 has 5 La (2 at 2.95 and 3 at 3.05 Å).", "Formation energy: −2.129 eV per atom, from double hcp La (space group P6_3/mmc) and orthorhombic S₈ (space group Fddd).", "Magnetism: no moments survive from a start with parallel spins.", "Band gap (RPBE): 1.19 eV, direct, at Γ."]}, "run_times": {"this_calculation": ["RPBE single point, 2 runs (20 atoms): 15 s (80 k-points) and 47 s (16 k-points, spin-polarised) on 4 vCPUs (AMD EPYC).", "RPBE relaxation (20 atoms, 16 k-points, 6 steps): 61 s on 4 vCPUs (AMD EPYC).", "RPBE single point with band energies (20 atoms, 16 k-points, bands at 44 k-points): 7 s on 16 vCPUs (AMD EPYC).", "RPBE single point with band energies, 2 runs (20 atoms, 16 k-points): 9 s (bands at 8 k-points) and 39 s (bands at 7 k-points) on 4 vCPUs (AMD EPYC).", "Together these used 13 vCPU-minutes."]}}